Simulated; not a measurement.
{"formula": "EuSn", "space_group": "Cmcm", "property": "magnetic ordering temperature, exchange couplings and magnons", "method": {"name": "r²SCAN+U (U = 5.4 eV on Eu) linear response, with a classical Monte Carlo", "program": "The DFT code and UppASD 6.0.2"}, "notes": ["These values belong to the calculated collinear order, which may well not be the real one, and another order would have others.", "The spins are turned slightly, with all the electrons free to relax, and the energy is mapped on E = −Σ J e·e over pairs of unit vectors, so a positive J favours parallel spins.", "The model leaves out anisotropy, which can hold a collinear order against a small gain.", "The Curie–Weiss temperature is much rougher than an ordering temperature, and can have the wrong sign where couplings compete.", "A coupling's neighbours are the number of such pairs that an atom of its first site has, on average.", "The values leave out spin–orbit coupling.", "The remaining notes are on the crystal's structure and ground state.", "r²SCAN puts Eu's filled 4f levels too high, which narrows the gap of a compound of divalent Eu or closes it, and its volume can be 5% too small.", "r²SCAN can choose the wrong magnetic order in a metal."], "caution": "Some of these results are doubtful; see the notes after them.", "values": {"curie_temperature_K": null, "mean_field_temperature_K": null, "curie_weiss_temperature_K": 23, "model_keeps_the_order": false, "magnon_bandwidth_meV": null, "mean_spins_with_what_they_induce_μB": {"Eu": 7.18}, "chief_couplings": [{"pair": "Eu–Eu", "distance_Å": 3.89, "neighbours": 2, "J_meV": 0.67}, {"pair": "Eu–Eu", "distance_Å": 4.28, "neighbours": 4, "J_meV": 1.65}, {"pair": "Eu–Eu", "distance_Å": 4.44, "neighbours": 2, "J_meV": -1.13}, {"pair": "Eu–Eu", "distance_Å": 6.26, "neighbours": 4, "J_meV": -1.03}, {"pair": "Eu–Eu", "distance_Å": 6.62, "neighbours": 4, "J_meV": -0.5}, {"pair": "Eu–Eu", "distance_Å": 7.39, "neighbours": 2, "J_meV": 0.61}, {"pair": "Eu–Eu", "distance_Å": 8.88, "neighbours": 2, "J_meV": 0.41}, {"pair": "Eu–Eu", "distance_Å": 8.88, "neighbours": 4, "J_meV": -0.24}]}, "structure": {"cell": {"a": 4.908, "b": 11.827, "c": 4.443}, "sites": [["Eu", "4c", 0, 0.1352, 0.25], ["Sn", "4c", 0, 0.4185, 0.25]], "relaxed_in": "r²SCAN", "starting_structure": "a calculated one from the Materials Project"}, "ground_state": {"method": "r²SCAN", "program": "dft", "energy_above_hull_meV_per_atom": 0, "magnetic_order": "ferromagnetic"}, "notes_on_the_results": {"notes": ["Europium's couplings are weak, so they can be sensitive to the PAW data, to the U, and to the orbitals on which that acts, which here are orthogonalised pseudo-atomic ones.", "In this calculation it is a metal.", "All of one atom's couplings add up to: Eu +5.90 meV. The model fades them out between 12 and 24 Å, and each sum is of the faded ones, though the chief couplings are given whole. Couplings that aren't listed change these sums markedly.", "Cooled in UppASD, the model ends in a spiral with a period of about 13 Å, 2.2 meV per spin below this order. That gain is 42.9% of the cooled state's energy. In that state the Eu–Eu pairs at 4.28 Å that are parallel in this order have a mean cosine of +0.42, and the Eu–Eu pairs at 6.26 Å that are parallel in this order have a mean cosine of −0.66.", "In a classical Monte Carlo (UppASD) the cooled state orders at 32 K, against 40 K in mean field. Since that state isn't the collinear order that was calculated, neither of its temperatures is given as a value. Couplings from small turns may not hold so far from the calculated order, so they suggest only that turning some spins would lower it.", "The response is on a k-mesh of 720 points, with a smearing of 0.1 eV.", "A metal's distant couplings converge slowly. In our test on 142 metals of up to 16 atoms, by the force theorem, a k-mesh 1.5 times as fine, with the couplings faded out by 36 Å, changed the mean-field temperature by a median 1%. It changed those stiffnesses and magnon speeds that we would give as values by a median 3%, and one in ten by over 14%, and it reversed the order's stability against small turns in 9 of the metals."]}, "run_times": {"this_property": ["r²SCAN+U single point (4 atoms, 120 k-points, spin-polarised, light settings): 9 s on 4 vCPUs (AMD EPYC).", "r²SCAN+U single point with exchange couplings (4 atoms, 720 k-points, spin-polarised): 17 min on 8 vCPUs (Intel Xeon).", "UppASD, classical Heisenberg Monte Carlo temperature scan with the model's ground state (2 spins and 904 couplings per cell, supercells of some thousands of spins): 7.0 min on 2 vCPUs (Intel Xeon).", "Together these used 2.5 vCPU-hours."]}}